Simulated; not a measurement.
{"material": "amorphous Si₀.₉Ga₀.₁O₁.₆₇N₀.₁₉ on 4H-SiC", "family": "amorphous insulators on GaN and silicon carbide", "design": {"channel": "4H-SiC", "host": "Si", "guest": "Ga", "share": 0.1, "nitrogen": 0.1}, "what": "one periodic stack of amorphous Si₀.₉Ga₀.₁O₁.₆₇N₀.₁₉ and 4H-SiC(0001), with two interfaces", "formula": "Ga4C120H24N8O76Si155", "method": "Quenched from the melt with the learned potential PET-MAD, and partly relaxed in r²SCAN with the channel's inner planes held. The barriers use this stack's line-up, HSE06 edges for the channel, and dielectric-dependent PBE0 edges for the vibrating glass. The channel is two mirrored halves, whose backs are capped with hydrogen and face each other across a gap.", "check_against_measurements": {"summary": "Barriers for holes were compared with 18 photoemission values from three groups, mostly of simple oxides on GaN. A change of insulator within one group's values was 0.63 eV off, against 1.03 eV for predicting no change, but among the metal oxides alone it was hardly better than predicting no change. Barriers for electrons failed the same check (1.6 eV off, no better than no change), and oxynitrides, the interface's own dipole and the other properties are unchecked.", "properties": {"barrier for holes": {"bar": "missed, with an error in a change of 0.63 eV, where 0.5 was allowed and predicting no change gives 1.03", "least_change_taken_as_resolved": "0.65 eV"}}, "failed": {"barrier for electrons": "an error in a change of 1.63 eV, against a bar of 0.50 and 1.60 for predicting no change"}}, "known_limit": "Against 12 measured cases on GaN and SiC, ten of this method's conduction edges were within about 0.8 eV, as often high as low. MgO's was about 3 eV too low, and that of an oxide of Al and Ti 1.5 eV too high. So a change in the barrier for electrons between insulators was no better than predicting none.", "caveats": ["By our own rule, a cell is partly crystallised if its cations' strongest Bragg peak is over half a perfect crystal's. Glassy ones have 0.15 to 0.4 of it, and some lie between.", "The hybrid's gaps of these glasses can miss those of real films by about 2 eV either way. Silica's is 9.9 eV against a measured 8.9 (Afanas'ev and Stesmans, 2000), and MgO's barriers on GaN are 2.3 eV for holes and 0.1 for electrons, against a measured 1.2 and 2.8 (Supardan and colleagues, 2019)."], "against_photoemission": "This very pair wasn't compared. In the check's SiO₂ on 4H-SiC, the insulator's conduction edge over the channel's valence edge is 0.13 eV above one group's measured value, and the barrier for holes is 0.88 eV above one group's measured value. Nitrogen moves the valence edge, and this design may miss by another amount.", "quench_ps": 13.8, "partly_crystallised": false, "strongest_bragg_peak_of_the_cations": 0.191, "barriers_ev": {"electrons": 2.789, "holes": 2.237}, "r2scan_gap_at_one_k_point_ev": 1.842, "largest_force_left_ev_angstrom": 0.041, "structure_from_learned_potential": {"lattice_angstrom": [[9.228, 5.328, 0.0], [-9.228, 5.328, 0.0], [0.0, 0.0, 45.355]], "sites_fractional": [["Si", 0.0059, 0.508, 0.6049], ["Si", 0.1594, 0.8314, 0.6019], ["Si", 0.0013, 0.0011, 0.6044], ["Si", 0.1726, 0.332, 0.6059], ["Si", 0.3393, 0.6738, 0.6023], ["Si", 0.3308, 0.1608, 0.6033], ["Si", 0.5031, 0.5046, 0.6035], ["Si", 0.67, 0.8348, 0.6016], ["Si", 0.5054, 1.0, 0.604], ["Si", 0.6634, 0.3327, 0.6065], ["Si", 0.831, 0.6685, 0.6024], ["Si", 0.8424, 0.1692, 0.6051], ["C", 0.1687, 0.6697, 0.5895], ["C", 0.3346, 0.9965, 0.5907], ["C", 0.168, 0.1663, 0.5899], ["C", 0.3344, 0.5014, 0.5912], ["C", 0.5055, 0.8378, 0.5887], ["C", 0.4986, 0.3323, 0.5916], ["C", 0.6666, 0.667, 0.588], ["C", 0.8368, 0.003, 0.59], ["C", 0.6717, 0.1701, 0.5923], ["C", 0.8327, 0.499, 0.592], ["C", 0.9969, 0.8342, 0.589], ["C", 0.0065, 0.3388, 0.5923], ["Si", 0.1667, 0.6669, 0.5481], ["Si", 0.3335, 0.9991, 0.5485], ["Si", 0.1667, 0.1667, 0.5486], ["Si", 0.3332, 0.4997, 0.5489], ["Si", 0.501, 0.8344, 0.5478], ["Si", 0.4999, 0.3333, 0.5491], ["Si", 0.6666, 0.6666, 0.5475], ["Si", 0.8342, 0.0008, 0.5485], ["Si", 0.6679, 0.1676, 0.5493], ["Si", 0.8327, 0.4991, 0.5492], ["Si", 0.999, 0.8337, 0.548], ["Si", 0.0014, 0.3345, 0.5495], ["C", 0.1667, 0.5, 0.5349], ["C", 0.3333, 0.8333, 0.5349], ["C", 0.1667, 1.0, 0.5349], ["C", 0.3333, 0.3333, 0.5349], ["C", 0.5, 0.6667, 0.5349], ["C", 0.5, 0.1667, 0.5349], ["C", 0.6667, 0.5, 0.5349], ["C", 0.8333, 0.8333, 0.5349], ["C", 0.6667, 1.0, 0.5349], ["C", 0.8333, 0.3333, 0.5349], ["C", 0.0, 0.6667, 0.5349], ["C", 0.0, 0.1667, 0.5349], ["Si", 0.1667, 0.5, 0.4932], ["Si", 0.3333, 0.8333, 0.4932], ["Si", 0.1667, 1.0, 0.4932], ["Si", 0.3333, 0.3333, 0.4932], ["Si", 0.5, 0.6667, 0.4932], ["Si", 0.5, 0.1667, 0.4932], ["Si", 0.6667, 0.5, 0.4932], ["Si", 0.8333, 0.8333, 0.4932], ["Si", 0.6667, 1.0, 0.4932], ["Si", 0.8333, 0.3333, 0.4932], ["Si", 0.0, 0.6667, 0.4932], ["Si", 0.0, 0.1667, 0.4932], ["C", 0.1667, 0.6667, 0.4793], ["C", 0.3333, 0.0, 0.4793], ["C", 0.1667, 0.1667, 0.4793], ["C", 0.3333, 0.5, 0.4793], ["C", 0.5, 0.8333, 0.4793], ["C", 0.5, 0.3333, 0.4793], ["C", 0.6667, 0.6667, 0.4793], ["C", 0.8333, 0.0, 0.4793], ["C", 0.6667, 0.1667, 0.4793], ["C", 0.8333, 0.5, 0.4793], ["C", 0.0, 0.8333, 0.4793], ["C", 0.0, 0.3333, 0.4793], ["Si", 0.1667, 0.6667, 0.4377], ["Si", 0.3333, 0.0, 0.4377], ["Si", 0.1667, 0.1667, 0.4377], ["Si", 0.3333, 0.5, 0.4377], ["Si", 0.5, 0.8333, 0.4377], ["Si", 0.5, 0.3333, 0.4377], ["Si", 0.6667, 0.6667, 0.4377], ["Si", 0.8333, 0.0, 0.4377], ["Si", 0.6667, 0.1667, 0.4377], ["Si", 0.8333, 0.5, 0.4377], ["Si", 0.0, 0.8333, 0.4377], ["Si", 0.0, 0.3333, 0.4377], ["C", 1.0, 0.5, 0.4239], ["C", 0.1667, 0.8333, 0.4239], ["C", 0.0, 0.0, 0.4239], ["C", 0.1667, 0.3333, 0.4239], ["C", 0.3333, 0.6667, 0.4239], ["C", 0.3333, 0.1667, 0.4239], ["C", 0.5, 0.5, 0.4239], ["C", 0.6667, 0.8333, 0.4239], ["C", 0.5, 1.0, 0.4239], ["C", 0.6667, 0.3333, 0.4239], ["C", 0.8333, 0.6667, 0.4239], ["C", 0.8333, 0.1667, 0.4239], ["Si", 1.0, 0.5, 0.3822], ["Si", 0.1667, 0.8333, 0.3822], ["Si", 0.0, 0.0, 0.3822], ["Si", 0.1667, 0.3333, 0.3822], ["Si", 0.3333, 0.6667, 0.3822], ["Si", 0.3333, 0.1667, 0.3822], ["Si", 0.5, 0.5, 0.3822], ["Si", 0.6667, 0.8333, 0.3822], ["Si", 0.5, 1.0, 0.3822], ["Si", 0.6667, 0.3333, 0.3822], ["Si", 0.8333, 0.6667, 0.3822], ["Si", 0.8333, 0.1667, 0.3822], ["C", 0.1667, 0.6667, 0.3683], ["C", 0.3333, 0.0, 0.3683], ["C", 0.1667, 0.1667, 0.3683], ["C", 0.3333, 0.5, 0.3683], ["C", 0.5, 0.8333, 0.3683], ["C", 0.5, 0.3333, 0.3683], ["C", 0.6667, 0.6667, 0.3683], ["C", 0.8333, 0.0, 0.3683], ["C", 0.6667, 0.1667, 0.3683], ["C", 0.8333, 0.5, 0.3683], ["C", 0.0, 0.8333, 0.3683], ["C", 0.0, 0.3333, 0.3683], ["H", 0.1667, 0.6667, 0.3447], ["H", 0.3333, 0.0, 0.3447], ["H", 0.1667, 0.1667, 0.3447], ["H", 0.3333, 0.5, 0.3447], ["H", 0.5, 0.8333, 0.3447], ["H", 0.5, 0.3333, 0.3447], ["H", 0.6667, 0.6667, 0.3447], ["H", 0.8333, 0.0, 0.3447], ["H", 0.6667, 0.1667, 0.3447], ["H", 0.8333, 0.5, 0.3447], ["H", 0.0, 0.8333, 0.3447], ["H", 0.0, 0.3333, 0.3447], ["Si", 0.9974, 0.4999, 0.0036], ["Si", 0.1619, 0.8266, 0.998], ["Si", 0.0012, 0.0026, 0.9972], ["Si", 0.1662, 0.3369, 0.0011], ["Si", 0.3277, 0.6634, 0.0027], ["Si", 0.3329, 0.1795, 0.9963], ["Si", 0.4983, 0.5056, 0.0004], ["Si", 0.663, 0.837, 0.9996], ["Si", 0.5006, 0.0016, 0.9993], ["Si", 0.6734, 0.3358, 0.9987], ["Si", 0.8275, 0.6665, 0.9998], ["Si", 0.835, 0.1694, 0.0017], ["C", 0.1629, 0.6667, 0.0156], ["C", 0.3302, 0.0036, 0.0095], ["C", 0.1655, 0.1684, 0.013], ["C", 0.3317, 0.4999, 0.0158], ["C", 0.496, 0.8338, 0.0141], ["C", 0.5042, 0.3372, 0.0117], ["C", 0.6637, 0.6712, 0.0138], ["C", 0.8343, 0.0011, 0.0128], ["C", 0.6661, 0.1676, 0.014], ["C", 0.8323, 0.5013, 0.0145], ["C", 0.9995, 0.8347, 0.0119], ["C", 0.0005, 0.3353, 0.0152], ["Si", 0.1657, 0.6669, 0.0565], ["Si", 0.3323, 0.0011, 0.054], ["Si", 0.1666, 0.1665, 0.055], ["Si", 0.3332, 0.4998, 0.0564], ["Si", 0.4997, 0.8336, 0.0557], ["Si", 0.5008, 0.3336, 0.0546], ["Si", 0.6659, 0.6676, 0.0554], ["Si", 0.8339, 0.9999, 0.0551], ["Si", 0.6662, 0.1667, 0.0556], ["Si", 0.8328, 0.5001, 0.056], ["Si", 0.0003, 0.834, 0.0546], ["Si", 0.0005, 0.3337, 0.0565], ["C", 0.1667, 0.5, 0.0693], ["C", 0.3333, 0.8333, 0.0693], ["C", 0.1667, 1.0, 0.0693], ["C", 0.3333, 0.3333, 0.0693], ["C", 0.5, 0.6667, 0.0693], ["C", 0.5, 0.1667, 0.0693], ["C", 0.6667, 0.5, 0.0693], ["C", 0.8333, 0.8333, 0.0693], ["C", 0.6667, 1.0, 0.0693], ["C", 0.8333, 0.3333, 0.0693], ["C", 0.0, 0.6667, 0.0693], ["C", 0.0, 0.1667, 0.0693], ["Si", 0.1667, 0.5, 0.111], ["Si", 0.3333, 0.8333, 0.111], ["Si", 0.1667, 1.0, 0.111], ["Si", 0.3333, 0.3333, 0.111], ["Si", 0.5, 0.6667, 0.111], ["Si", 0.5, 0.1667, 0.111], ["Si", 0.6667, 0.5, 0.111], ["Si", 0.8333, 0.8333, 0.111], ["Si", 0.6667, 1.0, 0.111], ["Si", 0.8333, 0.3333, 0.111], ["Si", 0.0, 0.6667, 0.111], ["Si", 0.0, 0.1667, 0.111], ["C", 0.1667, 0.6667, 0.1249], ["C", 0.3333, 0.0, 0.1249], ["C", 0.1667, 0.1667, 0.1249], ["C", 0.3333, 0.5, 0.1249], ["C", 0.5, 0.8333, 0.1249], ["C", 0.5, 0.3333, 0.1249], ["C", 0.6667, 0.6667, 0.1249], ["C", 0.8333, 0.0, 0.1249], ["C", 0.6667, 0.1667, 0.1249], ["C", 0.8333, 0.5, 0.1249], ["C", 0.0, 0.8333, 0.1249], ["C", 0.0, 0.3333, 0.1249], ["Si", 0.1667, 0.6667, 0.1666], ["Si", 0.3333, 0.0, 0.1666], ["Si", 0.1667, 0.1667, 0.1666], ["Si", 0.3333, 0.5, 0.1666], ["Si", 0.5, 0.8333, 0.1666], ["Si", 0.5, 0.3333, 0.1666], ["Si", 0.6667, 0.6667, 0.1666], ["Si", 0.8333, 0.0, 0.1666], ["Si", 0.6667, 0.1667, 0.1666], ["Si", 0.8333, 0.5, 0.1666], ["Si", 0.0, 0.8333, 0.1666], ["Si", 0.0, 0.3333, 0.1666], ["C", 1.0, 0.5, 0.1803], ["C", 0.1667, 0.8333, 0.1803], ["C", 0.0, 0.0, 0.1803], ["C", 0.1667, 0.3333, 0.1803], ["C", 0.3333, 0.6667, 0.1803], ["C", 0.3333, 0.1667, 0.1803], ["C", 0.5, 0.5, 0.1803], ["C", 0.6667, 0.8333, 0.1803], ["C", 0.5, 1.0, 0.1803], ["C", 0.6667, 0.3333, 0.1803], ["C", 0.8333, 0.6667, 0.1803], ["C", 0.8333, 0.1667, 0.1803], ["Si", 1.0, 0.5, 0.2221], ["Si", 0.1667, 0.8333, 0.2221], ["Si", 0.0, 0.0, 0.2221], ["Si", 0.1667, 0.3333, 0.2221], ["Si", 0.3333, 0.6667, 0.2221], ["Si", 0.3333, 0.1667, 0.2221], ["Si", 0.5, 0.5, 0.2221], ["Si", 0.6667, 0.8333, 0.2221], ["Si", 0.5, 1.0, 0.2221], ["Si", 0.6667, 0.3333, 0.2221], ["Si", 0.8333, 0.6667, 0.2221], ["Si", 0.8333, 0.1667, 0.2221], ["C", 0.1667, 0.6667, 0.236], ["C", 0.3333, 0.0, 0.236], ["C", 0.1667, 0.1667, 0.236], ["C", 0.3333, 0.5, 0.236], ["C", 0.5, 0.8333, 0.236], ["C", 0.5, 0.3333, 0.236], ["C", 0.6667, 0.6667, 0.236], ["C", 0.8333, 0.0, 0.236], ["C", 0.6667, 0.1667, 0.236], ["C", 0.8333, 0.5, 0.236], ["C", 0.0, 0.8333, 0.236], ["C", 0.0, 0.3333, 0.236], ["H", 0.1667, 0.6667, 0.2596], ["H", 0.3333, 0.0, 0.2596], ["H", 0.1667, 0.1667, 0.2596], ["H", 0.3333, 0.5, 0.2596], ["H", 0.5, 0.8333, 0.2596], ["H", 0.5, 0.3333, 0.2596], ["H", 0.6667, 0.6667, 0.2596], ["H", 0.8333, 0.0, 0.2596], ["H", 0.6667, 0.1667, 0.2596], ["H", 0.8333, 0.5, 0.2596], ["H", 0.0, 0.8333, 0.2596], ["H", 0.0, 0.3333, 0.2596], ["Si", 0.6728, 0.6794, 0.6516], ["N", 0.2402, 0.7813, 0.6797], ["O", 0.1504, 0.7791, 0.9624], ["O", 0.2972, 0.346, 0.763], ["Si", 0.5605, 0.0166, 0.6758], ["O", 0.8305, 0.8466, 0.9192], ["O", 0.4201, 0.1913, 0.804], ["O", 0.8531, 0.1964, 0.9661], ["O", 0.3532, 0.6588, 0.8763], ["O", 0.4071, 0.203, 0.9009], ["O", 0.7567, 0.5363, 0.8246], ["Si", 0.0744, 0.6835, 0.663], ["N", 0.7947, 0.1159, 0.8629], ["N", 0.3256, 0.41, 0.9111], ["Si", 0.3316, 0.7669, 0.8998], ["O", 0.8691, 0.3082, 0.9145], ["Ga", 0.287, 0.971, 0.6658], ["O", 0.1854, 0.3168, 0.6417], ["Si", 0.1663, 0.4456, 0.6985], ["O", 0.4619, 0.808, 0.9224], ["O", 0.3952, 0.164, 0.7437], ["O", 0.4147, 0.7688, 0.8199], ["O", 0.8939, 0.5053, 0.8688], ["Ga", 0.3327, 0.8156, 0.7902], ["O", 0.7745, 0.8567, 0.7328], ["Si", 0.3258, 0.372, 0.9487], ["O", 0.7317, 0.3903, 0.6981], ["O", 0.1246, 0.8248, 0.6384], ["N", 0.7322, 0.0647, 0.8089], ["O", 0.3318, 0.225, 0.9609], ["Si", 0.4604, 0.4876, 0.7627], ["O", 0.4643, 0.3279, 0.6917], ["Si", 0.6709, 0.1226, 0.8387], ["O", 0.0346, 0.7866, 0.8589], ["O", 0.0109, 0.0118, 0.9613], ["Si", 0.6847, 0.6912, 0.7214], ["O", 0.4955, 0.9356, 0.7681], ["O", 0.0054, 0.3571, 0.6827], ["O", 0.1751, 0.6642, 0.7731], ["Si", 0.1383, 0.2828, 0.7494], ["O", 0.0638, 0.372, 0.762], ["O", 0.5301, 0.532, 0.6393], ["O", 0.9264, 0.4996, 0.7417], ["Si", 0.5878, 0.9272, 0.9422], ["O", 0.1694, 0.5608, 0.7213], ["O", 0.7636, 0.6602, 0.8732], ["Si", 0.1014, 0.4048, 0.8347], ["O", 0.2664, 0.4854, 0.8231], ["O", 0.7167, 0.2896, 0.8337], ["O", 0.3598, 0.7069, 0.6368], ["Si", 0.378, 0.17, 0.7092], ["O", 0.694, 0.041, 0.9187], ["Ga", 0.7661, 0.6537, 0.9273], ["O", 0.2946, 0.6445, 0.9674], ["O", 0.8673, 0.1667, 0.6405], ["Si", 0.8365, 0.1473, 0.8998], ["O", 0.5174, 0.4158, 0.8628], ["Si", 0.0631, 0.94, 0.8463], ["Si", 0.8852, 0.1904, 0.676], ["Si", 0.085, 0.5307, 0.7527], ["O", 0.4686, 0.5048, 0.9651], ["O", 0.6425, 0.3238, 0.6432], ["O", 0.2152, 0.0746, 0.6927], ["O", 0.5108, 0.003, 0.6405], ["Si", 0.1562, 0.6367, 0.9499], ["O", 0.1267, 0.0009, 0.9094], ["Si", 0.2422, 0.5043, 0.8944], ["O", 0.8134, 0.6732, 0.6385], ["O", 0.6396, 0.2136, 0.7715], ["O", 0.9979, 0.4701, 0.8223], ["O", 0.6719, 0.8203, 0.6375], ["Si", 0.8491, 0.3284, 0.9488], ["O", 0.5119, 0.8522, 0.6851], ["Si", 0.6564, 0.0665, 0.7749], ["O", 0.7134, 0.3383, 0.9628], ["Si", 0.915, 0.6579, 0.8798], ["O", 0.4957, 0.0496, 0.8425], ["O", 0.6539, 0.8517, 0.9638], ["O", 0.5674, 0.6407, 0.8347], ["O", 0.804, 0.6459, 0.9658], ["O", 0.5211, 0.5835, 0.7324], ["Si", 0.8814, 0.0853, 0.8314], ["O", 0.1821, 0.3175, 0.7137], ["Ga", 0.1631, 0.1529, 0.6598], ["O", 0.9553, 0.6397, 0.6882], ["O", 0.9375, 0.6637, 0.9143], ["Si", 0.6502, 0.5625, 0.8477], ["N", 0.2431, 0.0565, 0.8542], ["O", 0.3135, 0.1311, 0.6396], ["O", 0.1773, 0.3494, 0.9647], ["Si", 0.5054, 0.2431, 0.7732], ["N", 0.183, 0.6096, 0.9148], ["Si", 0.5925, 0.3011, 0.6776], ["O", 0.7652, 0.0857, 0.7471], ["O", 0.2542, 0.9147, 0.8079], ["Si", 0.8457, 0.4527, 0.8354], ["Si", 0.8519, 0.5364, 0.7151], ["O", 0.7195, 0.1401, 0.684], ["O", 0.6752, 0.6922, 0.686], ["Si", 0.3564, 0.721, 0.6723], ["Si", 0.3579, 0.0551, 0.8272], ["O", 0.6057, 0.4771, 0.918], ["O", 0.0226, 0.1095, 0.7498], ["N", 0.9362, 0.9649, 0.8345], ["N", 0.475, 0.1081, 0.6877], ["O", 0.5595, 0.414, 0.769], ["Si", 0.4699, 0.3794, 0.8973], ["O", 0.0096, 0.006, 0.6402], ["O", 0.7823, 0.622, 0.7301], ["O", 0.3082, 0.5544, 0.6797], ["O", 0.9982, 0.4894, 0.9639], ["O", 0.465, 0.6063, 0.7842], ["Si", 0.4263, 0.6275, 0.818], ["Si", 0.9813, 0.9896, 0.9252], ["O", 0.9698, 0.124, 0.91], ["O", 0.3123, 0.9081, 0.895], ["O", 0.0241, 0.2407, 0.8228], ["O", 0.1171, 0.4025, 0.8709], ["Si", 0.8664, 0.0309, 0.7324], ["Si", 0.2755, 0.0429, 0.8915], ["O", 0.519, 0.0021, 0.9635], ["O", 0.9134, 0.0831, 0.697], ["O", 0.0249, 0.5457, 0.6407]]}, "structure_after_r2scan": {"lattice_angstrom": [[9.228, 5.328, 0.0], [-9.228, 5.328, 0.0], [0.0, 0.0, 45.355]], "sites_fractional": [["Si", 0.0056, 0.5058, 0.605], ["Si", 0.1593, 0.8297, 0.6022], ["Si", 0.0011, 0.9999, 0.6047], ["Si", 0.1722, 0.3302, 0.6062], ["Si", 0.3388, 0.6721, 0.6025], ["Si", 0.3309, 0.1596, 0.6037], ["Si", 0.5029, 0.5031, 0.6039], ["Si", 0.6696, 0.833, 0.6021], ["Si", 0.506, 0.9985, 0.6041], ["Si", 0.663, 0.331, 0.6067], ["Si", 0.8313, 0.6671, 0.6027], ["Si", 0.8411, 0.1675, 0.6053], ["C", 0.1686, 0.6682, 0.5896], ["C", 0.3348, 0.9953, 0.5909], ["C", 0.1681, 0.165, 0.59], ["C", 0.3342, 0.5003, 0.5913], ["C", 0.5053, 0.836, 0.5889], ["C", 0.4984, 0.3312, 0.5917], ["C", 0.6668, 0.6658, 0.5881], ["C", 0.836, 0.0013, 0.5903], ["C", 0.6713, 0.169, 0.5922], ["C", 0.8326, 0.4976, 0.5921], ["C", 0.9971, 0.833, 0.5892], ["C", 0.0057, 0.3368, 0.5924], ["Si", 0.1667, 0.6667, 0.5483], ["Si", 0.3335, 0.9987, 0.5487], ["Si", 0.1667, 0.1665, 0.5488], ["Si", 0.3331, 0.4994, 0.5491], ["Si", 0.5012, 0.8342, 0.548], ["Si", 0.4997, 0.333, 0.5492], ["Si", 0.6666, 0.6665, 0.5477], ["Si", 0.834, 0.0003, 0.5487], ["Si", 0.6679, 0.1674, 0.5494], ["Si", 0.8327, 0.4988, 0.5494], ["Si", 0.999, 0.8336, 0.5481], ["Si", 0.0014, 0.3342, 0.5496], ["C", 0.1667, 0.5, 0.5349], ["C", 0.3333, 0.8333, 0.5349], ["C", 0.1667, 1.0, 0.5349], ["C", 0.3333, 0.3333, 0.5349], ["C", 0.5, 0.6667, 0.5349], ["C", 0.5, 0.1667, 0.5349], ["C", 0.6667, 0.5, 0.5349], ["C", 0.8333, 0.8333, 0.5349], ["C", 0.6667, 1.0, 0.5349], ["C", 0.8333, 0.3333, 0.5349], ["C", 0.0, 0.6667, 0.5349], ["C", 0.0, 0.1667, 0.5349], ["Si", 0.1667, 0.5, 0.4932], ["Si", 0.3333, 0.8333, 0.4932], ["Si", 0.1667, 1.0, 0.4932], ["Si", 0.3333, 0.3333, 0.4932], ["Si", 0.5, 0.6667, 0.4932], ["Si", 0.5, 0.1667, 0.4932], ["Si", 0.6667, 0.5, 0.4932], ["Si", 0.8333, 0.8333, 0.4932], ["Si", 0.6667, 1.0, 0.4932], ["Si", 0.8333, 0.3333, 0.4932], ["Si", 0.0, 0.6667, 0.4932], ["Si", 0.0, 0.1667, 0.4932], ["C", 0.1667, 0.6667, 0.4793], ["C", 0.3333, 0.0, 0.4793], ["C", 0.1667, 0.1667, 0.4793], ["C", 0.3333, 0.5, 0.4793], ["C", 0.5, 0.8333, 0.4793], ["C", 0.5, 0.3333, 0.4793], ["C", 0.6667, 0.6667, 0.4793], ["C", 0.8333, 0.0, 0.4793], ["C", 0.6667, 0.1667, 0.4793], ["C", 0.8333, 0.5, 0.4793], ["C", 0.0, 0.8333, 0.4793], ["C", 0.0, 0.3333, 0.4793], ["Si", 0.1667, 0.6667, 0.4377], ["Si", 0.3333, 0.0, 0.4377], ["Si", 0.1667, 0.1667, 0.4377], ["Si", 0.3333, 0.5, 0.4377], ["Si", 0.5, 0.8333, 0.4377], ["Si", 0.5, 0.3333, 0.4377], ["Si", 0.6667, 0.6667, 0.4377], ["Si", 0.8333, 0.0, 0.4377], ["Si", 0.6667, 0.1667, 0.4377], ["Si", 0.8333, 0.5, 0.4377], ["Si", 0.0, 0.8333, 0.4377], ["Si", 0.0, 0.3333, 0.4377], ["C", 1.0, 0.5, 0.4239], ["C", 0.1667, 0.8333, 0.4239], ["C", 0.0, 0.0, 0.4239], ["C", 0.1667, 0.3333, 0.4239], ["C", 0.3333, 0.6667, 0.4239], ["C", 0.3333, 0.1667, 0.4239], ["C", 0.5, 0.5, 0.4239], ["C", 0.6667, 0.8333, 0.4239], ["C", 0.5, 1.0, 0.4239], ["C", 0.6667, 0.3333, 0.4239], ["C", 0.8333, 0.6667, 0.4239], ["C", 0.8333, 0.1667, 0.4239], ["Si", 1.0, 0.5, 0.3822], ["Si", 0.1667, 0.8333, 0.3822], ["Si", 0.0, 0.0, 0.3822], ["Si", 0.1667, 0.3333, 0.3822], ["Si", 0.3333, 0.6667, 0.3822], ["Si", 0.3333, 0.1667, 0.3822], ["Si", 0.5, 0.5, 0.3822], ["Si", 0.6667, 0.8333, 0.3822], ["Si", 0.5, 1.0, 0.3822], ["Si", 0.6667, 0.3333, 0.3822], ["Si", 0.8333, 0.6667, 0.3822], ["Si", 0.8333, 0.1667, 0.3822], ["C", 0.1667, 0.6667, 0.3683], ["C", 0.3333, 0.0, 0.3683], ["C", 0.1667, 0.1667, 0.3683], ["C", 0.3333, 0.5, 0.3683], ["C", 0.5, 0.8333, 0.3683], ["C", 0.5, 0.3333, 0.3683], ["C", 0.6667, 0.6667, 0.3683], ["C", 0.8333, 0.0, 0.3683], ["C", 0.6667, 0.1667, 0.3683], ["C", 0.8333, 0.5, 0.3683], ["C", 0.0, 0.8333, 0.3683], ["C", 0.0, 0.3333, 0.3683], ["H", 0.1667, 0.6667, 0.3447], ["H", 0.3333, 0.0, 0.3447], ["H", 0.1667, 0.1667, 0.3447], ["H", 0.3333, 0.5, 0.3447], ["H", 0.5, 0.8333, 0.3447], ["H", 0.5, 0.3333, 0.3447], ["H", 0.6667, 0.6667, 0.3447], ["H", 0.8333, 0.0, 0.3447], ["H", 0.6667, 0.1667, 0.3447], ["H", 0.8333, 0.5, 0.3447], ["H", 0.0, 0.8333, 0.3447], ["H", 0.0, 0.3333, 0.3447], ["Si", 0.9968, 0.498, 0.0036], ["Si", 0.1608, 0.8245, 0.998], ["Si", 0.0001, 1.0, 0.9973], ["Si", 0.1657, 0.3351, 0.0011], ["Si", 0.3271, 0.6621, 0.0028], ["Si", 0.3322, 0.1768, 0.9966], ["Si", 0.4974, 0.5038, 0.0005], ["Si", 0.6624, 0.8354, 0.9999], ["Si", 0.4994, 0.9991, 0.9994], ["Si", 0.6727, 0.3342, 0.9989], ["Si", 0.8258, 0.664, 0.9999], ["Si", 0.8343, 0.1675, 0.0019], ["C", 0.1622, 0.6651, 0.0157], ["C", 0.3295, 0.0016, 0.0095], ["C", 0.1644, 0.1663, 0.0131], ["C", 0.3311, 0.4989, 0.0158], ["C", 0.4952, 0.8322, 0.0144], ["C", 0.5038, 0.3357, 0.0119], ["C", 0.663, 0.6697, 0.014], ["C", 0.8338, 0.9997, 0.013], ["C", 0.6649, 0.1654, 0.0141], ["C", 0.8321, 0.5001, 0.0146], ["C", 0.9983, 0.8324, 0.0119], ["C", 0.0, 0.3338, 0.0153], ["Si", 0.1654, 0.6665, 0.0564], ["Si", 0.3321, 0.0006, 0.0539], ["Si", 0.1663, 0.1661, 0.0549], ["Si", 0.3331, 0.4997, 0.0563], ["Si", 0.4994, 0.833, 0.0556], ["Si", 0.5009, 0.3334, 0.0545], ["Si", 0.6656, 0.6674, 0.0554], ["Si", 0.8338, 0.9996, 0.055], ["Si", 0.6659, 0.1663, 0.0554], ["Si", 0.8328, 0.4999, 0.0558], ["Si", 0.0001, 0.8335, 0.0544], ["Si", 0.0006, 0.3335, 0.0564], ["C", 0.1667, 0.5, 0.0693], ["C", 0.3333, 0.8333, 0.0693], ["C", 0.1667, 1.0, 0.0693], ["C", 0.3333, 0.3333, 0.0693], ["C", 0.5, 0.6667, 0.0693], ["C", 0.5, 0.1667, 0.0693], ["C", 0.6667, 0.5, 0.0693], ["C", 0.8333, 0.8333, 0.0693], ["C", 0.6667, 1.0, 0.0693], ["C", 0.8333, 0.3333, 0.0693], ["C", 0.0, 0.6667, 0.0693], ["C", 0.0, 0.1667, 0.0693], ["Si", 0.1667, 0.5, 0.111], ["Si", 0.3333, 0.8333, 0.111], ["Si", 0.1667, 1.0, 0.111], ["Si", 0.3333, 0.3333, 0.111], ["Si", 0.5, 0.6667, 0.111], ["Si", 0.5, 0.1667, 0.111], ["Si", 0.6667, 0.5, 0.111], ["Si", 0.8333, 0.8333, 0.111], ["Si", 0.6667, 1.0, 0.111], ["Si", 0.8333, 0.3333, 0.111], ["Si", 0.0, 0.6667, 0.111], ["Si", 0.0, 0.1667, 0.111], ["C", 0.1667, 0.6667, 0.1249], ["C", 0.3333, 0.0, 0.1249], ["C", 0.1667, 0.1667, 0.1249], ["C", 0.3333, 0.5, 0.1249], ["C", 0.5, 0.8333, 0.1249], ["C", 0.5, 0.3333, 0.1249], ["C", 0.6667, 0.6667, 0.1249], ["C", 0.8333, 0.0, 0.1249], ["C", 0.6667, 0.1667, 0.1249], ["C", 0.8333, 0.5, 0.1249], ["C", 0.0, 0.8333, 0.1249], ["C", 0.0, 0.3333, 0.1249], ["Si", 0.1667, 0.6667, 0.1666], ["Si", 0.3333, 0.0, 0.1666], ["Si", 0.1667, 0.1667, 0.1666], ["Si", 0.3333, 0.5, 0.1666], ["Si", 0.5, 0.8333, 0.1666], ["Si", 0.5, 0.3333, 0.1666], ["Si", 0.6667, 0.6667, 0.1666], ["Si", 0.8333, 0.0, 0.1666], ["Si", 0.6667, 0.1667, 0.1666], ["Si", 0.8333, 0.5, 0.1666], ["Si", 0.0, 0.8333, 0.1666], ["Si", 0.0, 0.3333, 0.1666], ["C", 1.0, 0.5, 0.1803], ["C", 0.1667, 0.8333, 0.1803], ["C", 0.0, 0.0, 0.1803], ["C", 0.1667, 0.3333, 0.1803], ["C", 0.3333, 0.6667, 0.1803], ["C", 0.3333, 0.1667, 0.1803], ["C", 0.5, 0.5, 0.1803], ["C", 0.6667, 0.8333, 0.1803], ["C", 0.5, 1.0, 0.1803], ["C", 0.6667, 0.3333, 0.1803], ["C", 0.8333, 0.6667, 0.1803], ["C", 0.8333, 0.1667, 0.1803], ["Si", 1.0, 0.5, 0.2221], ["Si", 0.1667, 0.8333, 0.2221], ["Si", 0.0, 0.0, 0.2221], ["Si", 0.1667, 0.3333, 0.2221], ["Si", 0.3333, 0.6667, 0.2221], ["Si", 0.3333, 0.1667, 0.2221], ["Si", 0.5, 0.5, 0.2221], ["Si", 0.6667, 0.8333, 0.2221], ["Si", 0.5, 1.0, 0.2221], ["Si", 0.6667, 0.3333, 0.2221], ["Si", 0.8333, 0.6667, 0.2221], ["Si", 0.8333, 0.1667, 0.2221], ["C", 0.1667, 0.6667, 0.236], ["C", 0.3333, 0.0, 0.236], ["C", 0.1667, 0.1667, 0.236], ["C", 0.3333, 0.5, 0.236], ["C", 0.5, 0.8333, 0.236], ["C", 0.5, 0.3333, 0.236], ["C", 0.6667, 0.6667, 0.236], ["C", 0.8333, 0.0, 0.236], ["C", 0.6667, 0.1667, 0.236], ["C", 0.8333, 0.5, 0.236], ["C", 0.0, 0.8333, 0.236], ["C", 0.0, 0.3333, 0.236], ["H", 0.1667, 0.6667, 0.2596], ["H", 0.3333, 0.0, 0.2596], ["H", 0.1667, 0.1667, 0.2596], ["H", 0.3333, 0.5, 0.2596], ["H", 0.5, 0.8333, 0.2596], ["H", 0.5, 0.3333, 0.2596], ["H", 0.6667, 0.6667, 0.2596], ["H", 0.8333, 0.0, 0.2596], ["H", 0.6667, 0.1667, 0.2596], ["H", 0.8333, 0.5, 0.2596], ["H", 0.0, 0.8333, 0.2596], ["H", 0.0, 0.3333, 0.2596], ["Si", 0.6734, 0.6762, 0.6519], ["N", 0.2391, 0.776, 0.6798], ["O", 0.1476, 0.7751, 0.9625], ["O", 0.3001, 0.3357, 0.7617], ["Si", 0.5609, 0.0114, 0.6757], ["O", 0.8278, 0.834, 0.9197], ["O", 0.4151, 0.1786, 0.804], ["O", 0.8529, 0.1945, 0.9664], ["O", 0.3517, 0.6482, 0.8765], ["O", 0.4006, 0.1888, 0.9015], ["O", 0.7548, 0.5261, 0.8252], ["Si", 0.074, 0.6785, 0.663], ["N", 0.7905, 0.1063, 0.8635], ["N", 0.3239, 0.4015, 0.9113], ["Si", 0.3307, 0.7566, 0.8997], ["O", 0.8704, 0.3027, 0.9148], ["Ga", 0.2853, 0.9656, 0.666], ["O", 0.1849, 0.3133, 0.642], ["Si", 0.1683, 0.439, 0.6978], ["O", 0.4627, 0.8012, 0.9221], ["O", 0.3912, 0.1478, 0.7438], ["O", 0.4151, 0.7556, 0.82], ["O", 0.8915, 0.4914, 0.8689], ["Ga", 0.335, 0.8023, 0.7899], ["O", 0.7797, 0.8494, 0.7328], ["Si", 0.3253, 0.3671, 0.9489], ["O", 0.7303, 0.3832, 0.6982], ["O", 0.1231, 0.8205, 0.6387], ["N", 0.7291, 0.0524, 0.8097], ["O", 0.3314, 0.2213, 0.9614], ["Si", 0.464, 0.4759, 0.7627], ["O", 0.464, 0.3212, 0.6927], ["Si", 0.6672, 0.1118, 0.839], ["O", 0.0292, 0.7742, 0.8605], ["O", 0.009, 0.0052, 0.9614], ["Si", 0.6886, 0.6839, 0.7218], ["O", 0.4987, 0.9164, 0.7677], ["O", 0.0048, 0.3507, 0.6831], ["O", 0.1748, 0.6481, 0.7738], ["Si", 0.1418, 0.273, 0.7481], ["O", 0.0649, 0.3592, 0.7609], ["O", 0.5305, 0.5295, 0.6396], ["O", 0.9277, 0.488, 0.7412], ["Si", 0.5845, 0.9219, 0.9423], ["O", 0.173, 0.5527, 0.7213], ["O", 0.7582, 0.6427, 0.8747], ["Si", 0.0985, 0.3919, 0.835], ["O", 0.2638, 0.472, 0.8236], ["O", 0.7128, 0.2786, 0.8336], ["O", 0.3588, 0.7043, 0.637], ["Si", 0.3762, 0.1617, 0.7094], ["O", 0.6912, 0.0393, 0.9195], ["Ga", 0.7597, 0.64, 0.9273], ["O", 0.2923, 0.643, 0.9677], ["O", 0.863, 0.1638, 0.6408], ["Si", 0.8338, 0.1403, 0.9002], ["O", 0.5151, 0.3996, 0.8633], ["Si", 0.056, 0.9267, 0.8476], ["Si", 0.8834, 0.1843, 0.6762], ["Si", 0.086, 0.5188, 0.7524], ["O", 0.4667, 0.5014, 0.9652], ["O", 0.6411, 0.3206, 0.6433], ["O", 0.2142, 0.0678, 0.6928], ["O", 0.5157, 0.0004, 0.6405], ["Si", 0.1544, 0.6335, 0.9498], ["O", 0.1217, 0.9886, 0.9095], ["Si", 0.2396, 0.4944, 0.8946], ["O", 0.8143, 0.6713, 0.6387], ["O", 0.6332, 0.1942, 0.772], ["O", 0.9951, 0.4568, 0.8224], ["O", 0.672, 0.817, 0.6381], ["Si", 0.8483, 0.3249, 0.9488], ["O", 0.5111, 0.8474, 0.6854], ["Si", 0.6563, 0.0512, 0.7753], ["O", 0.7137, 0.335, 0.9631], ["Si", 0.9106, 0.6416, 0.8808], ["O", 0.492, 0.0395, 0.8431], ["O", 0.6531, 0.8499, 0.9642], ["O", 0.5624, 0.6272, 0.8369], ["O", 0.797, 0.6383, 0.966], ["O", 0.526, 0.5777, 0.7333], ["Si", 0.8765, 0.0726, 0.8324], ["O", 0.1853, 0.3098, 0.7123], ["Ga", 0.1633, 0.1497, 0.6601], ["O", 0.9554, 0.6321, 0.6883], ["O", 0.9304, 0.644, 0.9154], ["Si", 0.6468, 0.5483, 0.8485], ["N", 0.2375, 0.041, 0.8541], ["O", 0.3125, 0.1281, 0.64], ["O", 0.1776, 0.3467, 0.9649], ["Si", 0.5017, 0.2272, 0.7733], ["N", 0.1831, 0.6018, 0.9152], ["Si", 0.5912, 0.295, 0.6777], ["O", 0.7708, 0.0769, 0.7481], ["O", 0.2565, 0.9015, 0.8073], ["Si", 0.8433, 0.4408, 0.8354], ["Si", 0.853, 0.5279, 0.7151], ["O", 0.7187, 0.134, 0.6851], ["O", 0.6771, 0.6845, 0.6864], ["Si", 0.356, 0.7167, 0.6725], ["Si", 0.3537, 0.0413, 0.8272], ["O", 0.5995, 0.4604, 0.919], ["O", 0.0285, 0.0996, 0.7487], ["N", 0.9267, 0.9485, 0.8362], ["N", 0.4736, 0.1019, 0.6872], ["O", 0.5602, 0.3988, 0.7685], ["Si", 0.4653, 0.3653, 0.8977], ["O", 0.0096, 0.0044, 0.6405], ["O", 0.7856, 0.6143, 0.7308], ["O", 0.3108, 0.5507, 0.6796], ["O", 0.9977, 0.4856, 0.964], ["O", 0.468, 0.5886, 0.7857], ["Si", 0.4248, 0.6131, 0.8188], ["Si", 0.9771, 0.9787, 0.9254], ["O", 0.9641, 0.1127, 0.9106], ["O", 0.3084, 0.8961, 0.8954], ["O", 0.0215, 0.2267, 0.8239], ["O", 0.1136, 0.3923, 0.8713], ["Si", 0.8698, 0.0233, 0.7323], ["Si", 0.2706, 0.0296, 0.8915], ["O", 0.5138, 0.9946, 0.9636], ["O", 0.9131, 0.077, 0.6969], ["O", 0.0247, 0.5408, 0.6408]]}, "definitions": "The barrier for holes is the channel's valence edge less the insulator's, and that for electrons is the insulator's conduction edge less the channel's. By our own rule, the glass's valence edge passes over one filled level for every 20 anions, which in oxides usually puts it 0.2 to 0.7 eV under the highest, and with nitrogen can put it further. Its conduction edge passes over up to as many empty levels that are spread over fewer than ten atoms.", "run_times": ["r²SCAN and HSE06 on the channel's crystal (8 atoms): 8 s on 16 vCPUs (Intel Xeon).", "melt, quench and vibrations of the glass with PET-MAD, 6 runs (117 atoms): 2,548 to 3,934 s each on 4 vCPUs (AMD EPYC).", "r²SCAN relaxation of the glass in the DFT code, 6 runs (117 atoms): 154 to 211 s each on 16 vCPUs (AMD EPYC).", "levels of the glass in the DFT code, once with HSE06 and twice with dielectric-dependent PBE0, 6 runs (117 atoms): 202 to 371 s each on 16 vCPUs (AMD EPYC).", "melt and quench of the insulator on the channel with PET-MAD, 10 runs (291 atoms): 1,149 to 1,743 s each on 16 vCPUs (AMD EPYC, Intel Xeon).", "r²SCAN relaxation of the stack in the DFT code, 10 runs (387 atoms): 165 to 654 s each on 16 vCPUs (AMD EPYC, Intel Xeon)."]}